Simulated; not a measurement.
{"formula": "CuCr2O4", "space_group": "I4_1/amd", "property": "magnetocrystalline anisotropy and orbital moments", "method": {"name": "r²SCAN with spin–orbit coupling, by second variation with a local stand-in for r²SCAN's exchange–correlation kernel in the spins' response", "program": "dft", "known_error": "On insulators with first-row d³ or high-spin d⁵ ions in our tests, it missed the measured anisotropy by up to 0.35 meV per magnetic atom."}, "notes": ["The finest k-mesh has 2,744 points, with 87 empty bands and a smearing of 0.1 eV.", "The remaining notes are on the crystal's structure and ground state.", "r²SCAN binds monovalent Cu in oxides too weakly against divalent Cu and the metal, by about 0.1 eV for each Cu atom in our test against measurement. So it makes Cu₂O unstable against CuO and Cu, though the real one is stable.", "r²SCAN+U can choose the wrong magnetic order, or give one to a crystal that really has none."], "caution": "Some of these results are doubtful; see the notes after them.", "values": {"anisotropy_constant_MJ_per_m3": null}, "structure": {"origin_choice": 2, "cell": {"a": 6.034, "c": 7.817}, "sites": [["Cu", "4a", 0, 0.75, 0.125], ["Cr", "8d", 0, 0, 0.5], ["O", "16h", 0, 0.0357, 0.2483]], "relaxed_in": "r²SCAN+U (U = 1 eV on Cr)", "starting_structure": "a measured one from the Crystallography Open Database"}, "measured": ["The measured direction of the moments is in the basal plane, at 11 K, by neutron diffraction, on a powder (Tomiyasu et al., arXiv:1803.06447, 2018).", "A measured direction is that of the real order, which may not be the calculated one, and can change with temperature."], "ground_state": {"method": "r²SCAN+U", "program": "dft", "energy_above_hull_meV_per_atom": 15, "magnetic_order": "ferrimagnetic"}, "notes_on_the_results": {"notes": ["None of the figures below is given as a value, since r²SCAN loses the gap that the crystal has in its ground state.", "Spin–orbit coupling is added to the collinear state by second variation. In r²SCAN the spin moments within atomic spheres are Cu −0.52, Cr 2.36, O −0.04 μB. This calculation leaves out the U, so its moments and gap differ from the ground state's. The net spin moment gives μ₀M = 0.82 T. The magnetic atoms are taken to be those of Cu and Cr.", "The spins come out lying in the plane at right angles to c. Along c they cost 0.172 meV per magnetic atom more, so K = −1.16 MJ/m³.", "Orbital moments within atomic spheres, in second variation, with the spins along c and then along a, and positive where parallel to the atom's spin: Cu 0.086 and 0.039; Cr −0.023 and −0.022 μB.", "In the calculated order, spins are parallel out to 3.02 Å, and opposed in all of the Cr–Cu pairs at 3.30 Å and in all at 3.51 Å. The real crystal's pattern can be another.", "The remaining notes are on the crystal's structure and ground state.", "The crystal has moments on Cu, which has no U, and in our tests on such compounds so narrow a gap in r²SCAN+U was typically a seventh of HSE06's."]}, "run_times": {"this_property": ["r²SCAN single point with force-theorem magnetic anisotropy (14 atoms, 5×5×5 k-mesh, spin-polarised): 22 s on 4 vCPUs (AMD EPYC).", "r²SCAN single point with force-theorem magnetic anisotropy, 2 runs (14 atoms, 7×7×7 k-mesh, spin-polarised): 15 s and 43 s (14×14×14 k-mesh for the non-self-consistent bands) on 16 vCPUs (AMD EPYC).", "pymatgen, Ewald sums of magnetic dipoles: 1 s on 4 vCPUs (AMD EPYC).", "Together these used 17 vCPU-minutes."]}}